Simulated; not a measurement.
{"formula": "Cu3VTeS3", "space_group": "R3m", "property": "Pockels effect", "method": {"name": "r²SCAN perturbation theory for χ⁽²⁾, the Raman tensors, the Born charges and the vibrations at Γ, in a clamped cell at 0 K and at low optical frequency", "program": "The DFT code, with our own scripts for combining those by Veithen, Gonze and Ghosez's formula", "known_error": "In our tests on three crystals whose gaps in r²SCAN are under 1.5 eV, CdSe's r was 0.9 times the measured one, GaAs's 1.4 times, and CuCl's had the wrong sign."}, "notes": ["r is in Voigt's notation, with x along a and z along c. Symmetry gives the entries that aren't listed, and all change sign in the inverted crystal.", "Each largest value is over all polarisations of the light and directions of the field. The field's sense, which isn't given, is the one that makes r positive, and its parts' signs follow that.", "A field E changes the refractive index n by −n³rE/2.", "Copper's filled 3d levels lie too high in r²SCAN, which often makes the gap far too narrow, so the electrons' response may be several times too large.", "A direction in square brackets is a lattice vector's.", "The values leave out spin–orbit coupling.", "The remaining notes are on the crystal's structure and ground state.", "r²SCAN puts Cu's and Ag's filled d levels too high, so such a compound's gap is typically 0.6 to 1.1 eV too narrow, and can close."], "structure": {"cell": {"a": 7.944, "c": 9.149}, "sites": [["Cu", "9b", 0.1622, 0.8378, 0], ["V", "3a", 0, 0, 0.1691], ["Te", "3a", 0, 0, 0.448], ["S", "9b", 0.1829, 0.8171, 0.7537]], "relaxed_in": "r²SCAN", "starting_structure": "a calculated one, made by putting other elements into a structure from the Materials Project or the Crystallography Open Database and relaxing it with the learned potential PET-OMat"}, "values": {"largest_r_pm_per_V": 1.41, "largest_n3r_pm_per_V": 30.5, "largest_n3r_over_the_permittivity_along_the_field_pm_per_V": 3.7, "of_the_largest_r": {"light_polarised": "along [1 −1 1]", "field": "at θ = 34° from z and φ = −30° from x", "electrons_part_pm_per_V": 1.66, "ions_part_pm_per_V": -0.26, "clamped_permittivity_along_the_field": 8.24, "vibrations_that_give_most": [{"frequency_cm-1": 415, "part_pm_per_V": -0.31, "kinetic_energy": "69% on S and 30% on V"}, {"frequency_cm-1": 194, "part_pm_per_V": -0.22, "kinetic_energy": "35% on S, 34% on Cu and 31% on V"}, {"frequency_cm-1": 274, "part_pm_per_V": 0.14, "kinetic_energy": "40% on S, 26% on Cu, 23% on V and 11% on Te"}]}, "r_pm_per_V": {"r13": 1.28, "r33": 0.92, "r51": 0.75, "r22": 0.13}, "electrons_parts_pm_per_V": {"r13": 1.29, "r33": 0.76, "r51": 1.24, "r22": 0.25}, "ions_parts_pm_per_V": {"r13": 0.0, "r33": 0.16, "r51": -0.48, "r22": -0.12}, "refractive_indices_for_light_polarised": {"across c": 2.769, "along c": 2.825}}, "ground_state": {"method": "r²SCAN", "program": "dft", "energy_above_hull_meV_per_atom": 0, "magnetic_order": "none"}, "notes_on_the_results": {"notes": ["The electrons' response keeps r²SCAN's own gap, which is about 0.9 eV on its k-mesh, though a mesh can miss the band edges. The cell is clamped, as above its acoustic resonances, so the part that a piezoelectric strain adds is left out.", "The product n³r is largest for about the same light and field as r.", "The ratio of n³r to the clamped permittivity along the field is largest for about the same light and field as r."]}, "run_times": {"this_property": ["r²SCAN DFPT Raman tensors and χ⁽²⁾ with their ground state (8 atoms, 4×4×4 k-mesh, further k-points of its own for the field's response): 59 s on 16 vCPUs (AMD EPYC).", "r²SCAN DFPT Γ-point phonons, permittivity and Born charges with their ground state (8 atoms, 128 k-points, further k-points of its own for the field's response): 39 s on 16 vCPUs (Intel Xeon).", "Together these used 26 vCPU-minutes."]}}